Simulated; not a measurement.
{"formula": "Y3Ni3Cu", "space_group": "Cmcm", "property": "optical response and colour of a metal", "method": {"name": "r²SCAN", "program": "dft", "known_error": "In our tests on 21 metals, its reflectance near 633 nm missed the measured one by 4 percentage points in the median, but by 19 to 28 in copper, TiN and AuAl₂, and in an earlier test by 38 in VN."}, "notes": ["The spectrum is that of independent particles, without local fields or spin–orbit coupling. The free electrons' damping isn't calculated, but taken as 0.1 eV. The transitions between bands are smeared by 0.1 eV, and their lifetimes, which would smooth peaks and dips, are left out.", "A reflectance is a flat surface's at normal incidence, and the colour is that of its mirror reflection in daylight. They and ε are means over polarisations. The film is free-standing and has that mean ε, and the sunlight is AM1.5G. The sphere is far smaller than the wavelength, and a value for a range is a mean over photon energy.", "The lowest plasmon is taken as the first energy at which ε₁ rises through zero with an ε₂ under 2, or under 5 if that zero is sharp. The strongest peak of energy loss can lie far higher. Over 8 eV ε₁ often grazes zero, so the plasmon can be many eV wide, and another zero could have counted. Its energy hasn't been tested against measurement."], "values": {"unscreened_plasma_energy_of_free_electrons_eV": 2.97, "least_unscreened_plasma_energy_over_polarisations_eV": 1.95, "polarisation_of_plasmon_and_onset": "along a", "lowest_plasmon_eV": 13.11, "interband_onset_eV": null, "reflectance_percent": {"450 nm": 57, "550 nm": 55, "633 nm": 55, "650 nm": 55}, "permittivity_at_633_nm": {"ε1": -1.4, "ε2": 20}, "interband_ε2": {"0.5 eV": 65, "0.75 eV": 49, "1 eV": 42, "1.25 eV": 34, "1.5 eV": 24, "2 eV": 20, "3 eV": 13, "5 eV": 5.2}, "plasmonic_quality_−ε1/ε2_at_633_nm": 0.07, "colour_CIELAB": {"L*": 79, "a*": 1, "b*": -1, "C*": 1}, "sunlight_absorbed_by_an_opaque_piece_percent": 39, "daylight_through_a_10_nm_film_percent": 24, "width_of_hyperbolic_range_eV": 0.0, "absorption_of_a_small_sphere_in_water_um2_per_um3": {"400 to 700 nm": 16, "700 to 1350 nm": 5.2}, "mean_interband_ε2_from_800_to_2500_nm": 41}, "structure": {"cell": {"a": 4.076, "b": 9.767, "c": 12.967}, "sites": [["Y", "4c", 0, 0.0116, 0.25], ["Y", "8f", 0, 0.294, 0.1027], ["Ni", "4c", 0, 0.7143, 0.25], ["Ni", "8f", 0, 0.4197, 0.5891], ["Cu", "4a", 0, 0, 0]], "relaxed_in": "r²SCAN", "starting_structure": "a calculated one from the Alexandria database"}, "ground_state": {"method": "r²SCAN", "program": "dft", "energy_above_hull_meV_per_atom": 2, "magnetic_order": "none"}, "notes_on_the_results": {"notes": ["The free electrons' plasma energy is 2.97 eV (4.1 along a, 2.4 along b and 1.9 along c). The plasmon is given for light polarised along a, where the crystal conducts best. With the transitions between bands, the lowest plasmon lies at 13.11 eV, where that polarisation's ε₁ rises through zero and ε₂, with the free electrons' part, is 0.79.", "For light polarised along a, the ε₂ of the transitions between bands is already over 1 at 0.3 eV, the lowest energy that is looked at, so no onset is given. A clear window, in which it stays under 1 just above the plasmon, is looked for only where the plasmon lies under 5 eV.", "At 633 nm, by axis, ε is −2.6 + 18i along a, 1.9 + 22i along b and −3.4 + 21i along c. Depending on the polarisation, it reflects 55% along a, 54% along b and 58% along c, a contrast of 4 points.", "The absorption of a small sphere of it in water has no strong, clear peak between 0.5 and 5 eV, but rises to 90 μm² per μm³ by 5 eV. The sphere's plasmon needs ε₁ near −3.5 and a small ε₂.", "From 0.3 eV, the lowest energy that is looked at, to 1.22 eV, ε₁ is negative for one polarisation and positive for another, and that is the widest of several such stretches. But to count as hyperbolic it has to be larger in size than ε₂ in both, and no such range is 0.05 eV wide. Within that stretch it comes nearest at 0.72 eV, where ε is −32 + 51i along a, 6.6 + 51i along b and 15 + 54i along c."]}, "run_times": {"this_property": ["r²SCAN single point with independent-particle optics (14 atoms, 288 k-points, 144-point k-mesh for the optics, 244 bands, k·p interpolation between the k-points): 85 s on 16 vCPUs (AMD EPYC)."]}}